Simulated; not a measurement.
{"formula": "ZnS", "space_group": "P3m1", "property": "Bader charges", "method": {"name": "r²SCAN, with Bader's analysis of the density", "program": "our DFT code", "known_error": "In our tests on over 100 crystals, our DFT code's and VASP's mean charges of an element differed by 0.01 e in the median, and by about 0.3 e at most, in perchlorates, where our DFT code's match a calculation with all the electrons."}, "notes": ["A Bader charge is not an oxidation state: in a salt it's usually smaller, and in an alloy it also counts how the atoms share the space.", "Our own script averages the atoms' charges, and gives any maximum of the density on a bond between two like atoms of a non-metal or metalloid to those atoms.", "The remaining notes are on the crystal's structure and ground state.", "The gap in r²SCAN is typically 20 to 30% too narrow, by our tests."], "structure": {"cell": {"a": 3.811, "c": 74.721}, "sites": [["Zn", "1a", 0, 0, 0], ["Zn", "1a", 0, 0, 0.0834], ["Zn", "1a", 0, 0, 0.2083], ["Zn", "1a", 0, 0, 0.3333], ["Zn", "1a", 0, 0, 0.4167], ["Zn", "1a", 0, 0, 0.5417], ["Zn", "1a", 0, 0, 0.6667], ["Zn", "1a", 0, 0, 0.8333], ["Zn", "1b", "1/3", "2/3", 0.0417], ["Zn", "1b", "1/3", "2/3", 0.1667], ["Zn", "1b", "1/3", "2/3", 0.2916], ["Zn", "1b", "1/3", "2/3", 0.4584], ["Zn", "1b", "1/3", "2/3", 0.5833], ["Zn", "1b", "1/3", "2/3", 0.7083], ["Zn", "1b", "1/3", "2/3", 0.7917], ["Zn", "1b", "1/3", "2/3", 0.9167], ["Zn", "1c", "2/3", "1/3", 0.125], ["Zn", "1c", "2/3", "1/3", 0.25], ["Zn", "1c", "2/3", "1/3", 0.375], ["Zn", "1c", "2/3", "1/3", 0.5], ["Zn", "1c", "2/3", "1/3", 0.625], ["Zn", "1c", "2/3", "1/3", 0.75], ["Zn", "1c", "2/3", "1/3", 0.875], ["Zn", "1c", "2/3", "1/3", 0.9584], ["S", "1a", 0, 0, 0.0312], ["S", "1a", 0, 0, 0.1146], ["S", "1a", 0, 0, 0.2396], ["S", "1a", 0, 0, 0.3645], ["S", "1a", 0, 0, 0.448], ["S", "1a", 0, 0, 0.5729], ["S", "1a", 0, 0, 0.6979], ["S", "1a", 0, 0, 0.8646], ["S", "1b", "1/3", "2/3", 0.073], ["S", "1b", "1/3", "2/3", 0.1979], ["S", "1b", "1/3", "2/3", 0.3229], ["S", "1b", "1/3", "2/3", 0.4896], ["S", "1b", "1/3", "2/3", 0.6146], ["S", "1b", "1/3", "2/3", 0.7395], ["S", "1b", "1/3", "2/3", 0.8229], ["S", "1b", "1/3", "2/3", 0.9479], ["S", "1c", "2/3", "1/3", 0.1563], ["S", "1c", "2/3", "1/3", 0.2812], ["S", "1c", "2/3", "1/3", 0.4063], ["S", "1c", "2/3", "1/3", 0.5313], ["S", "1c", "2/3", "1/3", 0.6562], ["S", "1c", "2/3", "1/3", 0.7813], ["S", "1c", "2/3", "1/3", 0.9062], ["S", "1c", "2/3", "1/3", 0.9896]], "relaxed_in": "r²SCAN", "starting_structure": "a calculated one from the Materials Project"}, "values": {"mean_charges_e": {"Zn": 0.97, "S": -0.97}, "mean_basin_volumes_Å3": {"Zn": 13.1, "S": 26.0}}, "ground_state": {"method": "r²SCAN", "program": "our DFT code", "energy_above_hull_meV_per_atom": 0, "magnetic_order": "none"}, "run_times": {"this_property": ["Our DFT code, r²SCAN single point with Bader charges (48 atoms, 100 k-points): 59 s on 16 vCPUs (Intel Xeon)."]}}